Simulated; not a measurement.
{"formula": "BaLaCuS3", "space_group": "Pnma", "property": "surface energy and band edges", "of": {"face": "(1 0 0)", "termination": "S, with S (out of LaS) at 0.32 Å, La (out of LaS) at 1.32 Å and Cu at 1.90 Å beneath it as cut"}, "method": {"name": "r²SCAN on a slab, with HSE06 for the band edges that are marked so", "program": "dft", "known_error": "In our tests on ten faces, ionisation energies were on average 0.4 eV off in HSE06 and 0.8 in r²SCAN, and up to 1.1 and 1.7 too low (MgO), and seven faces' affinities 0.3 and 0.4 eV off on average, and up to 0.9 and 1.2; the surface energy is untested."}, "notes": ["The band edges are the crystal's own, and leave out the face's states in the gap.", "The cut isn't flat, but goes round some atoms.", "The cut breaks 12.4 Ba–S (3.22 to 3.24 Å) and 3.1 Cu–S (2.33 Å) bonds per nm², for the two new faces together.", "The slab is bare and stoichiometric. A learned potential (PET-OMat) chose its cut and starting positions, from which r²SCAN relaxed it, with its middle held. A reconstruction may have been missed.", "The remaining notes are on the crystal's structure and ground state.", "A crystal with this formula and space group has been made, but this one began from another, predicted structure, and needn't have the same arrangement of atoms.", "r²SCAN puts Cu's and Ag's filled d levels too high, so such a compound's gap is typically 0.6 to 1.1 eV too narrow, and can close."], "caution": "The crystal's structure or ground state is in some doubt; see the notes after the results.", "values": {"surface_energy_J_per_m2": 0.8, "ionisation_energy_eV": 6.54, "electron_affinity_eV": 4.96, "ionisation_energy_hse06_eV": 7.16, "electron_affinity_hse06_eV": 4.97, "gap_at_face_eV": 0.9, "filled_surface_states_above_valence_top_eV": 0.69, "tensile_surface_stress_averaged_over_directions_N_per_m": 0.1, "outer_atoms_move_out_from_slab_middle_A": {"S": 0.06}}, "structure": {"cell": {"a": 9.167, "b": 4.178, "c": 15.4}, "sites": [["Ba", "4c", 0.0727, 0.25, 0.1984], ["La", "4c", 0.3016, 0.25, 0.9535], ["Cu", "4c", 0.1349, 0.25, 0.6336], ["S", "4c", 0.192, 0.25, 0.7807], ["S", "4c", 0.3426, 0.25, 0.546], ["S", "4c", 0.492, 0.25, 0.1041]], "relaxed_in": "r²SCAN", "starting_structure": "a calculated one from the Open Quantum Materials Database", "slab": {"atoms": 72, "thickness_A": 27.5, "surface_cell": {"a": 4.18, "b": 15.4, "gamma": 90.0}}}, "ground_state": {"method": "r²SCAN", "program": "dft", "energy_above_hull_meV_per_atom": 26, "magnetic_order": "none"}, "notes_on_the_results": {"notes": ["Another cut of this face gives 0.78 J/m².", "The remaining notes are on the crystal's structure and ground state.", "The crystal lies 26 meV per atom above another structure of this formula, one from the Materials Project in space group Pnma too but with its atoms arranged differently."]}, "run_times": {"this_property": ["The learned potential PET-OMat, first guess at the structure, which DFT may not use (24 atoms): 8 s on 4 vCPUs (AMD EPYC).", "The learned potential PET-OMat, screening and relaxations of candidate slabs, 3 runs (at most 128 atoms): from 77 s (1 face) to 6.3 min (13 faces) on 16 vCPUs (AMD EPYC), summing to 9.4 min.", "r²SCAN relaxation in a fixed cell, 10 runs (cell with vacuum): from 13 s (24 atoms, 8 k-points, 4 steps) to 78 s (72 atoms, 12 k-points, 6 steps) on 16 vCPUs, summing to 8.9 min.", "r²SCAN single point, 11 runs (cell with vacuum): from 32 s (48 atoms, 10 k-points) to 95 s (72 atoms, 14 k-points) on 16 vCPUs, summing to 8.7 min.", "r²SCAN single point, 9 runs: from 22 s (24 atoms, 30 k-points) to 69 s (48 atoms, 3 k-points, cell with vacuum) on 4 vCPUs (Intel Xeon), summing to 6.1 min.", "r²SCAN single point with band energies, 5 runs (bands at 21 k-points, cell with vacuum): from 1.7 min to 4.2 min (both of those: 72 atoms, 10 k-points) on 16 vCPUs, summing to 12 min.", "r²SCAN single point with band energies, 2 runs (24 atoms, bands at 1 k-point): 21 s (20 k-points) and 25 s (24 k-points) on 4 vCPUs (Intel Xeon).", "HSE06 single point (24 atoms, 24 k-points): 69 s on 32 vCPUs (Intel Xeon).", "HSE06 single point, 5 runs (cell with vacuum): from 35 s (24 atoms, 6 k-points) to 3.3 min (48 atoms, 8 k-points) on 16 vCPUs, summing to 8.2 min.", "Together these used 14 vCPU-hours.", "These runs were for 5 cuts of its faces together."]}}